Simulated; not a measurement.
{"formula": "EuGa2Sb2O7", "space_group": "R32", "property": "Mössbauer parameters", "of": {"nucleus": "121Sb"}, "method": {"name": "r²SCAN", "program": "dft", "known_error": "In our tests its isomer shifts missed 16 measured ones by 0.5 mm/s on average, and its quadrupole couplings missed 83 measured ones of various elements, three of them Sb's, by 10% in the median."}, "notes": ["The parameters are for atoms at rest. Velocities are for the γ ray of 37.13 keV. The coupling is eQVzz, for the ground level's tabulated quadrupole moment Q of −543 mb (Stone, IAEA, INDC(NDS)-0833, 2021).", "The hyperfine field rests on the calculated magnetic order, leaves out its orbital and dipolar parts, and isn't given as a value. At Sb in Pd₂MnSb it was 15% too large (Phys. Rev. C 13, OSTI 7362589).", "The isomer shift is against InSb, from the density at the nucleus by a straight line that is fitted to the measured shifts of 16 sites. In our tests that line put InSb itself at +0.47 mm/s, and not at zero. How well it ranks similar crystals hasn't been tested.", "Spin–orbit coupling is left out, which can move the gradients at and beside Eu and Sb. In our tests it moved some heavy elements' by next to nothing, and Bi's in Bi₂Se₃ by over half.", "The gradients are those of the magnetic state, whose order, uneven filling of the orbitals or slight distortion can give a site a gradient or an asymmetry that the structure's symmetry forbids.", "The remaining notes are on the crystal's structure and ground state.", "r²SCAN can make the volume of a compound of divalent Eu 5% too small.", "r²SCAN puts europium's filled 4f states too high, so the real gap may be much wider than r²SCAN's.", "r²SCAN can choose the wrong magnetic order, or give one to a crystal that really has none."], "caution": "The crystal's structure or ground state is in some doubt; see the notes after the results.", "structure": {"cell": {"a": 5.402, "c": 23.702}, "sites": [["Eu", "3a", 0, 0, 0], ["Ga", "6c", 0, 0, 0.4242], ["Sb", "6c", 0, 0, 0.2227], ["O", "3b", 0, 0, 0.5], ["O", "18f", 0.0108, 0.3797, 0.9348]], "relaxed_in": "r²SCAN", "starting_structure": "a calculated one from the Alexandria database"}, "values": {"sites": {"Sb": {"isomer_shift_mm_per_s": -2.16, "quadrupole_coupling_mm_per_s": 14.47, "Vzz_1e21_V_per_m2": -33.0, "asymmetry": 0, "Vzz_axis": "along c", "contact_hyperfine_field_T": null}}}, "ground_state": {"method": "r²SCAN", "program": "dft", "energy_above_hull_meV_per_atom": 77, "magnetic_order": "ferromagnetic", "kind_of_order_is_decided_in_this_method": false}, "notes_on_the_results": {"notes": ["At Sb the calculation gives a contact hyperfine field of −0.1 T, counted as positive along the crystal's net spin moment.", "By Löwdin's projections, Sb's valence shell holds 1.59 s and 1.94 p electrons, of which the p orbital along the axis of Vzz holds 0.87 electrons, and the two across it 0.53 each on average. These counts move charge from anions to cations, so they compare only between sites with like neighbours, and to about 0.03 electron. In our tests such counts followed large changes of a gradient, but not always those of about 10%. In a few test crystals an s electron was worth about −19 mm/s of shift, and a p electron +1.", "The remaining notes are on the crystal's structure and ground state.", "Going by its formulas, the lowest mixture of competing phases holds more trivalent Eu than the crystal does. r²SCAN binds that ion too weakly, and so puts the crystal too low against that mixture.", "The magnetic order is undecided, since the lowest states are too close to rank with confidence."]}, "run_times": {"this_property": ["r²SCAN single point with electric field gradients (12 atoms, 196 k-points, spin-polarised): 2.6 min on 4 vCPUs (Intel Xeon).", "r²SCAN single point (12 atoms, 196 k-points, spin-polarised): 2.7 min on 4 vCPUs (Intel Xeon).", "Together these used 21 vCPU-minutes."]}}